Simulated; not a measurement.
{"formula": "Cs3TlMn2Cl9", "space_group": "P-3m1", "property": "orbital make-up of the electronic states", "method": {"name": "r²SCAN+U+rVV10 (U = 1.7 eV on Mn), with Löwdin's projections of the states", "program": "our DFT code", "known_error": "In our tests on eleven compounds of Cr to Ni, VASP's U, which acts on other orbitals than our DFT code's, gave the d states 1 to 9 points more of the valence edge, in one made the lowest empty state another band's, and moved the d states' centre up by up to 0.4 eV and the anion's p down by up to 0.6 in the five where those were compared, while another choice of orbitals often changes a share by 10 to 60% of itself."}, "notes": ["Our DFT code projects the states on free atoms' orbitals, made orthogonal by Löwdin's method, and our own script averages over energy, so counts and shares are approximate.", "A shell's centre is the mean energy of the middle 80% of its filled states, over all its element's atoms, and its marks are the means around their 10% and 90% points. Its count includes its share of the bonds, so a formally empty shell has one too.", "Energies are from the Fermi level, and states are counted down to −12 eV, or −17 for Cs 5p, Tl 6s, Tl 6p and Cl 3p. A shell may have gaps between its marks, so its centre is a mean and needn't be a level. Weight in a distant band can pull a mark far out, and the centre too.", "The U lowers the filled states of the shell that it acts on and raises the empty ones, so these figures depend on its size.", "Densities of states are of both spins, and are converged to about 5%, except beside narrow peaks and in dips. Those at the Fermi level are averaged over about 0.1 eV, so beside a steep edge they take in its tail.", "The empty d shell of Cs isn't projected on, though those of Ca, Sr and Ba are. So the other atoms' figures take in part of that weight, and can read up to about a fifth higher than they would beside one of those three.", "The rest of the states lies in shells that aren't named, such as most elements' outer s, or in no orbital, as between the atoms. Most metals' empty p shells aren't projected on, so their neighbours' counts and shares take in part of that weight.", "These states are calculated without spin–orbit coupling, which would split Cs 5p and Tl 6p.", "The remaining notes are on the crystal's structure and ground state.", "r²SCAN+U+rVV10 can choose the wrong magnetic order, or give one to a crystal that really has none."], "caution": "The crystal's structure or ground state is in some doubt; see the notes after the results.", "structure": {"cell": {"a": 7.361, "c": 9.069}, "sites": [["Cs", "1a", 0, 0, 0], ["Cs", "2d", "1/3", "2/3", 0.3343], ["Tl", "1b", 0, 0, 0.5], ["Mn", "2d", "1/3", "2/3", 0.8446], ["Cl", "3e", 0.5, 0, 0], ["Cl", "6i", 0.1764, 0.8236, 0.6829]], "relaxed_in": "r²SCAN+U+rVV10 (U = 1.7 eV on Mn)", "starting_structure": "a calculated one from the Alexandria database"}, "values": {"filled_shells": {"Cs 5p": {"electrons_per_atom": 6.0, "centre_eV": -7.06, "lower_mark_eV": -7.2, "upper_mark_eV": -6.8}, "Tl 6s": {"electrons_per_atom": 1.5, "centre_eV": -4.06, "lower_mark_eV": -7.5, "upper_mark_eV": -0.1}, "Tl 6p": {"electrons_per_atom": 1.1, "centre_eV": null, "lower_mark_eV": null, "upper_mark_eV": -1.8}, "Mn 3d": {"electrons_per_atom": 5.2, "centre_eV": -3.31, "lower_mark_eV": -4.5, "upper_mark_eV": -1.2}, "Cl 3p": {"electrons_per_atom": 5.6, "centre_eV": -2.45, "lower_mark_eV": -4.4, "upper_mark_eV": -1.4}}, "states_at_the_fermi_level_per_eV_per_atom": null, "mean_states_per_eV_per_atom_in_ranges_from_the_fermi_level": {"−1.5 to 0 eV": 0.31, "−0.3 to 0 eV": 0.2, "0 to 0.3 eV": 0.029, "0 to 1.5 eV": 0.044}, "shares_at_the_fermi_level_percent": {"Cl 3p": 45, "Tl 6s": 42, "Mn 3d": 7, "the rest": 5}, "states_at_the_fermi_level_per_eV_per_atom_of_its_element": null}, "ground_state": {"method": "r²SCAN+U+rVV10", "program": "our DFT code", "energy_above_hull_meV_per_atom": 27, "magnetic_order": "antiferromagnetic"}, "notes_on_the_results": {"notes": ["Part of Tl 6p lies far down, among the s bands, which pull its lower mark down to −14.8 eV, and can pull its centre too, which comes out at −7.07 eV, so neither is given as a value.", "No value is given for the states at the Fermi level, since the states vary too steeply with energy there for an average to describe them.", "Within 1.5 eV of the Fermi level the density of states, per eV and atom and averaged over about 0.1 eV, is highest (1.38) at the lower end of that range. Within 1.5 eV of the Fermi level it is lowest (0.000) at the upper end of that range.", "The remaining notes are on the crystal's structure and ground state.", "The electrons with a U may settle in several states, and this is the lowest that a search found in this cell.", "The ground state's Fermi level lies about 1.1 eV below a gap of about 2.8 eV, with 2 holes between them for every 30 atoms.", "The crystal comes out as a metal with its U, which suits insulators: a U favours moments, and an order of charges or orbitals that would open a gap can be missed."]}, "run_times": {"this_property": ["Our DFT code, r²SCAN+U+rVV10 single point with density of states (30 atoms, 108 k-points, 484-point k-mesh for the density of states, spin-polarised): 3.0 min on 16 vCPUs (Intel Xeon)."]}}